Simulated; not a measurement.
{"fragment": "H", "formula": "H", "covered_by": "hfac*, 4 in the cell, or 2.2 a nm²", "abbreviations": {"hfac": "hexafluoroacetylacetonate, C5HO2F6"}, "face": "Ir(211)", "about": "Part of a network of reactions for the thermal atomic layer deposition of Ir on itself. The slab was cut from the crystal at rev-vdW-DF2's lattice (a = 3.859 Å), and is 8.5 Å thick, with its lowest 50% of atoms held. It has (111) terraces three atoms wide, between (100) steps. In rev-vdW-DF2's tests of this slab with Cl, CO and an adatom, a finer k-mesh than the energies' moved an energy of adsorption by up to 0.008 eV (0.4%), a wider cell (where the site was the same) by 0.009 eV (0.5%), and more held layers by 0.02 eV (1.2%), where the percentages are of those energies' mean size.", "method": "Plane-wave PAW DFT in our DFT code. rev-vdW-DF2 made the structures and vibrations, from starts that learned potentials proposed, and r²SCAN+rVV10, optB88-vdW and RPBE are single points on those structures. optB88-vdW is close kin to rev-vdW-DF2, so their agreement shows little. RPBE has no dispersion, so it binds large fragments too weakly, to the slab and to each other. A star marks what is adsorbed. Energies are electronic, with no zero-point energy unless they say so. PET-MAD ran with D3 dispersion. The slab is Ir120, with its lowest 60 atoms held, in a cell of 1.82 nm² by 27.5 Å, with a dipole correction. Its k-mesh is 2×2 shifted for structures and 2×2 shifted for energies, which are extrapolated from a Gaussian smearing of 0.2 eV. Each energy had a search for lower electronic states. rev-vdW-DF2's also tested for a magnet, and the other methods have spin only where it found one. In a bond or a structure the slab's atoms are marked (s) and the layer's (l), and z is from the slab's highest atom under the layer alone. Atoms count as bonded within 1.22 times the sum of their covalent radii plus 0.1 Å, and hollows of different stacking aren't told apart. Wavenumbers are with the slab held still, so by the reduced mass the stretch of a bond to one of its atoms is too low, by up to about half where that atom is much the lighter. The layer is held still too, so the stretch of a heavy atom's bond to one of its light atoms can be several times too low. The layer's copies are spectators, and whatever the equation names is added to them. Every structure has that same count, which stay whole on the slab but are arranged anew, and its energy is taken against the layer alone, as its own search arranged it, which needn't be the lowest way. What is added can squeeze the spectators into the rest of a small cell, which can cost more than on a wide face at this coverage. Only a metal atom that is added, bare or in a complex, may bond to spectators, and not if one of its ligands is their like. Any other bond to one counts as another species, and so as another step. Whether such a layer would form, or last at a process's temperature, isn't tested here.", "the_layer_alone_in_rev-vdW-DF2": {"copies_by_their_bonds": {"C to 1 Ir (×2); O to 1 Ir (×2)": 3, "C to 1 Ir (×2); O to 1 Ir": 1}}, "known_errors": ["Against 9 binding energies of H, O and small molecules on Ru, Rh and Ir, derived from measurements, the mean absolute error was 0.33 eV (29% of the mean size) in rev-vdW-DF2, 0.49 (43%) in r²SCAN+rVV10, 0.33 (29%) in optB88-vdW and 0.29 (25%) in RPBE. In rev-vdW-DF2, all of them were too strong. RPBE's error is mostly that of NH₃ and two alkanes, which it binds too weakly or not at all. In rev-vdW-DF2, 7 differences between them of over 0.2 eV (0.61 on average) were 25% off, and 100% had the right sign. So rev-vdW-DF2 missed our pass mark (0.2 eV and 25%, with differences under 50% off and 85% right in sign). Trends between faces are barely tested. No measured case had a halogen, a precursor or a large ligand, or was on Mo or a compound.", "That check is of clean faces. Among spectators only two values were checked, water's binding among O on Ru and CO's barrier to burning among O on Rh (with 0.44 of a layer, against the measured 0.5), and the mean absolute error was 0.18 eV (20% of the mean size) in rev-vdW-DF2, 0.33 (37%) in r²SCAN+rVV10, 0.18 (21%) in optB88-vdW and 0.27 (30%) in RPBE. These are too few for a pass.", "A lower arrangement may exist. A fragment that is no step's reactant has seldom had such a start.", "Of 161 random states and tops on covered faces, a search twice as long from another seed found one lower by over 0.1 eV for 29 (18%), by 1.12 eV at most, and only a higher one for 25. It found one for 1 of the 2 that had none.", "In 14 random cases with no spin in the narrower cells, VASP's r²SCAN+rVV10 gave the saddles' heights over their two ends within 0.008 eV of this program's on average (1.0% of their mean size), and 0.04 eV at worst."], "search": "The learned potential PET-MAD relaxed 66 starts, and then 32 changes to the lowest. Some were set aside, as it bonded to a spectator (8 starts); a spectator broke up (3 starts). Another learned potential relaxed the lowest again. DFT relaxed 4 of the proposed structures.", "reaction": "0.5 H2(g) → H*", "its_energy_eV": {"covered": {"rev-vdW-DF2": -0.58, "r²SCAN+rVV10": -0.73, "optB88-vdW": -0.52, "RPBE": -0.39, "range": "0.34 eV, 61% of their mean size (0.21 eV without RPBE)", "signs": "agree"}, "clean": {"rev-vdW-DF2": -0.77, "r²SCAN+rVV10": -0.91, "optB88-vdW": -0.71, "RPBE": -0.65}}, "rise_from_the_clean_face_eV": {"rev-vdW-DF2": 0.19, "r²SCAN+rVV10": 0.19, "optB88-vdW": 0.19, "RPBE": 0.26, "range": "0.07 eV, 34% of their mean size (0.00 eV without RPBE)", "signs": "agree"}, "in_rev-vdW-DF2": {"bonded": "H to 2 Ir", "bonded_on_the_clean_face": "H to 2 Ir", "bonds_to_the_slab_Å": {"H1–Ir(s)": [1.75, 1.82]}, "bader_charge_e": -0.1, "work_function_eV": {"the_layer_alone": 5.96, "with_it": 5.95}, "wavenumbers_cm-1": "465 971 1416", "to_the_nearest_spectators_Å": ["H1–C(l) 2.78", "H1–F(l) 3.14", "H1–O(l) 3.85"], "structure_Å": "H1 0.00 0.00 0.19; Ir(s) 0.54 0.19 -1.47; Ir(s) -1.80 -0.26 0.02; C(l) -1.98 0.65 2.03; F(l) 2.39 -0.77 2.08; O(l) -0.55 -3.45 1.81"}, "notes": ["Some of the clean face's values are from a cell of another width."], "run_times": ["a search for a fragment's layers with the learned potential PET-MAD (218 atoms): 7,757 s on 16 vCPUs (AMD EPYC).", "anneals by molecular dynamics, and relaxations with a learned potential, and not DFT (176 atoms): 145 s on one shared H100.", "relaxations with a learned potential, and not DFT, 2 runs (176 to 177 atoms): 2 to 4 s each on one shared H100.", "rev-vdW-DF2 relaxation of a slab in our DFT code, 8 runs (176 to 177 atoms): 509 to 1,284 s each on 16 vCPUs (AMD EPYC, Intel Xeon).", "rev-vdW-DF2 single point on a slab in our DFT code, with a search for lower electronic states, 4 runs (176 to 177 atoms): 123 to 991 s each on 16 vCPUs (AMD EPYC, Intel Xeon).", "a search for a fragment's poses with the learned potential PET-MAD (121 atoms): 80 s on 16 vCPUs (Intel Xeon).", "a search for a fragment's poses among spectators with the learned potential PET-MAD (177 atoms): 710 s on 16 vCPUs (AMD EPYC).", "r²SCAN+rVV10 single point on a slab in our DFT code, with a search for lower electronic states, 2 runs (176 to 177 atoms): 525 to 1,181 s each on 16 vCPUs (Intel Xeon).", "optB88-vdW single point on a slab in our DFT code, with a search for lower electronic states, 2 runs (176 to 177 atoms): 127 to 230 s each on 16 vCPUs (AMD EPYC, Intel Xeon).", "RPBE single point on a slab in our DFT code, with a search for lower electronic states, 2 runs (176 to 177 atoms): 119 to 320 s each on 16 vCPUs (Intel Xeon).", "rev-vdW-DF2 force constants of an adsorbate by finite differences in our DFT code (177 atoms): 408 s on 16 vCPUs (Intel Xeon)."]}